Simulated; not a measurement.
{"formula": "Hf3NiPd2GaAl2", "space_group": "Amm2", "property": "relaxed structure and formation energy", "method": {"name": "r²SCAN", "program": "dft", "known_error": "On alloys and other crystals with few anions or none in our tests, it missed measured formation enthalpies by 0.05 eV per atom and volumes by 1.5% on average. Its competing phases and elements may have used any of our builds. Put on one zero, their energies agreed within 0.13 meV per atom in nine of ten, but about one magnetic run in fifty ended in another state."}, "notes": ["A learned potential took the relaxation's first steps, and DFT finished it. No distortion of lower symmetry was looked for, except any that an order of spins or orbitals brings, so the crystal may be unstable against one.", "The values with spin–orbit coupling rest on a further run, with no atom moved. All the others leave it out.", "The hull is built from a list of measured and predicted phases of these elements, in the same method. Most of those were relaxed by a learned potential and then loosely by DFT, which in a few left the potential's cell as it was.", "In our tests the cohesive energies of 22 transition metals missed by 0.4 eV per atom on average, and a compound carries its elements' errors in proportion.", "The states at the Fermi level are averaged over about 0.1 eV.", "A label such as Hf1 counts that element's sites, in the structure's order.", "Our list of phases has no other structure of this formula, so none was compared."], "structure": {"cell": {"a": 3.461, "b": 12.185, "c": 7.086}, "sites": [["Hf", "2a", 0, 0, 0], ["Hf", "4d", 0, 0.1956, 0.4051], ["Ni", "2a", 0, 0, 0.6024], ["Pd", "4e", 0.5, 0.1688, 0.101], ["Ga", "2b", 0.5, 0, 0.3519], ["Al", "4e", 0.5, 0.1221, 0.7282]], "relaxed_in": "r²SCAN", "before_relaxation": {"source": "a calculated one from the Open Quantum Materials Database", "space_group": "Amm2", "cell": {"a": 3.467, "b": 12.284, "c": 7.135}, "sites": [["Hf", "2a", 0, 0, 0], ["Hf", "4d", 0, 0.1959, 0.4046], ["Ni", "2a", 0, 0, 0.6032], ["Pd", "4e", 0.5, 0.1689, 0.1003], ["Ga", "2b", 0.5, 0, 0.3508], ["Al", "4e", 0.5, 0.1231, 0.7286]]}}, "values": {"formation_energy_eV_per_atom": -0.727, "energy_above_hull_meV_per_atom": 10, "cohesive_energy_eV_per_atom": 5.39, "band_gap_eV": 0.0, "states_at_fermi_level_per_eV_per_atom": 0.24, "unenhanced_sommerfeld_coefficient_mJ_per_K2_per_mol_of_atoms": 0.56, "density_g_per_cm3": 10.34, "volume_Å3_per_atom": 16.6, "magnetic_order": "none", "formation_energy_with_spin_orbit_eV_per_atom": -0.728, "band_gap_with_spin_orbit_eV": 0.0, "states_at_fermi_level_with_spin_orbit_per_eV_per_atom": 0.24, "dimensions_of_bonding": 3, "is_polar": true, "nearest_neighbours_Å": {"Ni–Al": 2.45, "Ni–Ga": 2.48, "Pd–Al": 2.7, "Hf–Ni": 2.76, "Hf–Pd": 2.77}, "neighbours": {"Hf1": "4 Pd at 2.78 Å, 1 Ni at 2.82 Å, 4 Al at 2.99 Å, 2 Ga at 3.04 Å and 2 Hf at 3.46 Å", "Hf2": "1 Ni at 2.76 Å, 4 Pd (2 at 2.77 and 2 at 2.78 Å), 2 Ga at 2.97 Å, 4 Al (2 at 3.01 and 2 at 3.08 Å) and 2 Hf at 3.46 Å", "Ni": "4 Al at 2.45 Å, 2 Ga at 2.48 Å and 3 Hf (2 at 2.76 and 1 at 2.82 Å)", "Pd": "2 Al at 2.70 Å, 1 Ga at 2.72 Å and 6 Hf (2 at 2.77 and 4 at 2.78 Å)", "Ga": "2 Ni at 2.48 Å, 2 Pd at 2.72 Å and 6 Hf (4 at 2.97 and 2 at 3.04 Å)", "Al": "2 Ni at 2.45 Å (90° apart), 2 Pd at 2.70 Å, 1 Al at 2.98 Å, 6 Hf (2 at 2.99, 2 at 3.01 and 2 at 3.08 Å) and 1 Ga at 3.05 Å"}, "shortest_distances_of_other_pairs_Å": {"Ni–Ni": 3.46, "Pd–Pd": 3.46, "Ga–Ga": 3.46}, "lowest_mixture_of_other_formulas": [{"formula": "HfPdAl", "space_group": "P-62c", "share_of_atoms": 0.667, "formation_energy_eV_per_atom": -0.77, "structure_is_by_analogy": true}, {"formula": "HfNiGa", "space_group": "P-62m", "share_of_atoms": 0.333, "formation_energy_eV_per_atom": -0.672, "structure_is_from": "the Materials Project"}], "energy_above_that_mixture_meV_per_atom": 10}, "notes_on_the_results": {"notes": ["The formation energy is relative to hcp Hf, ferromagnetic fcc Ni, fcc Pd (ferromagnetic in r²SCAN, unlike the real metal; the moments lower that metal by about 10 meV per Pd atom), α-Ga and fcc Al.", "No lower state came from starting with parallel spins."]}, "run_times": {"relaxation_and_ground_state": ["The learned potential PET-OMat, first guess at the structure, which DFT may not use (9 atoms): 9 s on 4 vCPUs (AMD EPYC).", "r²SCAN single point, 5 runs (9 atoms): from 12 s (224 k-points, light settings) to 37 s (576 k-points) on 4 vCPUs (AMD EPYC), summing to 2.0 min.", "r²SCAN relaxation (9 atoms, 256 k-points, 5 steps): 15 s on 16 vCPUs (AMD EPYC).", "r²SCAN single point with band energies (9 atoms, 288 k-points, bands at 228 k-points): 18 s on 16 vCPUs (AMD EPYC).", "r²SCAN single point with density of states (9 atoms, 144 k-points, 1,152-point k-mesh for the density of states): 14 s on 16 vCPUs (AMD EPYC).", "r²SCAN+SOC single point with density of states (9 atoms, 144 k-points, 1,152-point k-mesh for the density of states): 54 s on 16 vCPUs (AMD EPYC).", "Together these used 36 vCPU-minutes."]}}